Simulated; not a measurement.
{"film": "Rh", "face": "Rh(111)", "precursor": "Rh(EtCp)(CO)2", "co_reactants": ["N2H4"], "abbreviations": {"EtCpH": "1-ethylcyclopentadiene, C7H10", "EtCp": "ethylcyclopentadienyl, C7H9"}, "about": "A calculated cycle of thermal atomic layer deposition (ALD), in growth on one face of the film itself, so it says nothing of nucleation on another material. Its values are calculated, and use a measurement only where they say so. The precursor and the process may never have been tried, and volatility wasn't calculated. * marks an adsorbed species, (g) a gas and (s) a solid. Formulas show which atoms are joined, and no multiple bonds.", "caveat": "In rev-vdW-DF2's tests of this slab with Cl, CO and an adatom, a finer k-mesh than the energies' moved an energy of adsorption by up to 0.01 eV (0.6%), a wider cell (where the site was the same) by 0.04 eV (2.1%), and more held layers by 0.06 eV (3.0%), where the percentages are of those energies' mean size. The clean slab has no moment in rev-vdW-DF2, but r²SCAN+rVV10 has a magnetic state that is 3 meV an atom lower, which isn't used.", "series": ["Thermal ALD on Rh(111) with N2H4, in which the metal's precursor changes", "Thermal ALD on Rh(111) from Rh(EtCp)(CO)2, in which the co-reactant changes", "Thermal ALD from Rh(EtCp)(CO)2 and N2H4, in which the film or its face changes"], "conditions": "Rh(EtCp)(CO)2 at 10 Pa for 2 s, then N2H4 at 100 Pa for 10 s, each followed by 5 s in vacuum.", "method": {"slab": "The slab was cut from the crystal at rev-vdW-DF2's lattice (a = 3.811 Å), and is 6.6 Å thick, with its lowest 50% of atoms held.", "dft": "Plane-wave PAW DFT in our DFT code. Each adsorbed fragment and each step was calculated alone on a slab about 11 to 14 Å wide. Learned potentials proposed poses and paths, and rev-vdW-DF2 gave the structures and the adsorbates' harmonic vibrations. r²SCAN+rVV10, optB88-vdW and RPBE are single points on those. optB88-vdW is close kin to rev-vdW-DF2, so their agreement shows little. RPBE has no dispersion, and can leave a molecule unbound on those structures, which acts as a false barrier to its landing, so its kinetics means little for bulky precursors.", "network": "The steps were listed by rule: the loss of each ligand, the scissions of small fragments, chosen transfers of H and of ligands, and the ways to volatile products. A step outside that list may be faster. A metal complex or silane that any of our cycles doses is taken only in the pose in which it lands, even where a step makes it on the face. Some have a form that is lower by 0.2 to about 2 eV, so such a step can be far too slow. A larger ligand breaks down only by the one or two routes that a rough search with the learned potential PET-MAD found easiest, and takes H in one order. That choice matters: for one Ru precursor, adding other cycles' carbon fragments cut the growth 7 to 600 times, and the precursor's own deposition thousands of times.", "rates": "Harmonic transition-state theory, on the adsorbates' own modes less a saddle's lowest, with those under 50 cm⁻¹ raised to that, and ideal gases with their full entropy. There's no tunnelling, and equivalent paths count once. Diffusion and a molecule's landing in its adsorbed state are assumed to have no barrier. An atom joins or leaves a solid, with no barrier, as a bare adatom. On a flat face a lone one usually lies well above the solid, so the last ligand may leave more easily at a real step or island. A metal atom can also do so with one of the face's O, as at a kink, and in a further run with one halogen. Either can give etching, which may or may not be real. Where DFT's layers of a compound film's own elements, or of Al or Zn, gather into islands, atoms also pass straight between those and the solids, which can speed etching as well as growth, though a step's values are a lone adatom's. Other atoms first have to leave theirs.", "simulation": "Our own mean-field rate equations, with 15 sites a nm² and nothing fitted to measurements, ran from the clean face for up to 100 cycles. Residues can go on building up for thousands, so even a growth that isn't marked as still changing may later fall, or stop. By-products never return, one with a metal, Si or B but no C or H leaves no faster than its vapour pressure in that functional allows (where it isn't also a reactant, and the calculated solids and 100 Pa of O2 can make it up; RPBE's is often many powers of ten above the others', and can give false etching), and the face keeps its structure. In a cycle, residues stay on top and block the face, and a solid that their chemical potentials favour is only noted. The precursor was also run by itself, on the steps that all its cycles on this face share, and once more with its metal's carbides, nitrides, oxides and phosphides free to grow and one atomic layer of the film within reach. Any carbon of its own can also become graphite, with no barrier, in a third such run, and in no other. In those three its own O, and its N except on a nitride, are crowded as its other fragments are. No other solid has a surface of its own, so the model can miss the growth of an oxide that ends a real window. The cycles ended sooner only where they repeated exactly, or were very slow to integrate. Any others are marked as still changing if their deposit varied by over 5% plus 0.005 atoms a nm² in the last 30, unless they swing. A swing's mean can depend on the time steps. Bare foreign adatoms that are under 1e-20 a site name no solid, unless the face also holds islands of them, or bare carbon chains.", "crowding": "A fragment's binding weakens as in DFT's layers of it, or of one with the same two or more atoms other than H, and steeply beyond the densest, which a small cell can make too sharp for a large ligand. Any other, and NH3, is raised by the layer's spreading pressure times its van der Waals footprint, and if it's volatile by at most its binding. Any attraction in DFT's layers is left out, unless single atoms gather into islands. A gas with a calculated vapour pressure counts as volatile above 1e-4 Pa, a sharp switch that can itself start or stop the growth. Only this cycle's own layers lend their curves, so another cycle on this face may crowd the same fragment differently. A molecule that may lie on top of the layer takes almost no room, so one that evaporates slowly can pile up past a layer. A metal complex's saddle is raised as its reactants are, and any other by the mean of its two sides. There are no hydrogen bonds between unlike species, so NH3 and H2O are hindered too much. In 5678 of our rev-vdW-DF2 calculations of a fragment or a saddle in a layer of another, made after this rule was chosen, the mean rise was 0.52 eV, and 0.80 eV by this rule, whose mean error was 0.50 eV (77% of the rises' mean size). 40% of those layers were of O, CO, Cl or F, and 75% on pure metals. A full layer can jam, since a step's products need their whole size in it, which can give a false lack of growth. Growth can be very sensitive to those sizes: making one residue 7% smaller cut one cycle's a hundredfold, and giving fragments that differ only in H their own sizes, in place of one, moved some onsets by over 200 K, in several functionals alike. The model also assumes that H crowds only H, that bare metal atoms crowd only each other, that a co-reactant's own O, N, halogen, Si, B, Al or Zn species crowd only each other (but for O beside a halide or oxide precursor), and that all the rest crowd each other. In DFT's layers those groups do crowd each other. The assumption stands in for a real layer's defects and for reactions on top of it, so the groups' amounts can add up to more than a real face holds. One further run has a single group. Where a layer was calculated in two cells, and its lone fragment binds more strongly in the wider one than in the narrower, that gain counts as part of the crowding here, also for the fragments that take its curve, and so isn't in the printed steps."}, "checks_against_measurements": ["This model missed our pass mark against published processes (70% of each outcome right, and temperatures within 50 K, better than guessing their median and 75% in order). So did an earlier version, whose cases guided its changes. It ran at its own doses, on flat faces, and is fitted to no case, but wasn't built blind to any. Growth counted, self-limited or not, at any temperature that the paper tried, unless one foreign solid stayed favoured. The figures are rev-vdW-DF2's. Its new cases are too few for a pass. Of 6 processes that grew the metal, it grew it in 3, but all of those are just old cases with one more dose. In 6 that grew an oxide or a nitride, it grew no metal, but nothing else either. For 7 precursors, its temperatures of decomposition were a mean 219 K from the published ones (42% of the absolute temperature; +162 K with its sign), or 120 K (23%; +40 K) if their carbon can become graphite, against 85 K for guessing their median. Many of the published ones are only upper bounds, and one is disputed. On the old cases, which are no test of the changes, it grew the metal in 19 of the 24 that did (RPBE in 4, and rev-vdW-DF2 in 2 if every adsorbate crowds every other), and wrongly in 3 of the 11 that didn't. It was off by 78 K (16%; +58 K) in 18 lowest reported temperatures of growth, against 47 K for guessing, and by 267 K (50%; +255 K) in 8 of decomposition, or 126 K (24%; +37 K) with graphite, against 86 K. Temperatures outside 50 to 650 °C count as those ends, and without graphite 9 of the 15 precursors didn't decompose below 650 °C. Most of the processes that grew the metal burn the ligands of Ru, Rh or Ir, and none confirms the model's growth from a chloride, or of a silicide or an aluminide.", "Against the tabulated enthalpies of 26 whole reactions of 12 precursors (halides, carbonyls and RuO₄), for each molecule of precursor, the mean absolute error was 1.57 eV (47% of the mean size) in rev-vdW-DF2, 1.59 (47%) in r²SCAN+rVV10, 1.94 (57%) in optB88-vdW and 1.76 (52%) in RPBE. Every one was too far uphill in every method, so the methods' spread doesn't show this error. VASP repeated three of them in all but RPBE, and was a further 0.05 to 0.36 eV uphill (2% to 13% of the error). In rev-vdW-DF2, 93 differences between them of over 0.3 eV (5.1 on average) were 15% off, and 95% had the right sign. So rev-vdW-DF2 missed our pass mark (0.5 eV and 15%). For 3 that burn two precursors' ligands, the mean absolute error was 5.53 eV (8.9% of the mean size) in rev-vdW-DF2, 4.46 (7.1%) in r²SCAN+rVV10, 5.67 (9.1%) in optB88-vdW and 4.88 (7.8%) in RPBE. So rev-vdW-DF2 missed our pass mark (the same).", "Against 15 barriers of small molecules on Ru, Rh, Ir and NiAl, derived from measurements (three are those of functionals that match molecular beams, one of them RPBE), the mean absolute error was 0.41 eV (46% of the mean size) in rev-vdW-DF2, 0.50 (55%) in r²SCAN+rVV10, 0.35 (39%) in optB88-vdW and 0.16 (18%) in RPBE. On average rev-vdW-DF2 put the 7 from the gas 0.56 eV (77%) too low, the 5 splittings on the surface 0.29 eV (31%) too low and the 3 recombinations 0.28 eV (22%) too high. In rev-vdW-DF2, 29 differences between them of over 0.2 eV (0.87 on average) were 58% off, and 86% had the right sign. So rev-vdW-DF2 missed our pass mark (0.2 eV and 25%, with differences under 50% off and 85% right in sign). RPBE met it. Trends between faces are barely tested. No measured case had a halogen, a precursor or a large ligand, or was on Mo or a silicide.", "Against 9 binding energies of H, O and small molecules on Ru, Rh and Ir, derived from measurements, the mean absolute error was 0.33 eV (29% of the mean size) in rev-vdW-DF2, 0.49 (43%) in r²SCAN+rVV10, 0.33 (29%) in optB88-vdW and 0.29 (25%) in RPBE. In rev-vdW-DF2, all of them were too strong. RPBE's error is mostly that of NH₃ and two alkanes, which it binds too weakly or not at all. In rev-vdW-DF2, 7 differences between them of over 0.2 eV (0.61 on average) were 25% off, and 100% had the right sign. So rev-vdW-DF2 missed our pass mark (0.2 eV and 25%, with differences under 50% off and 85% right in sign). Trends between faces are barely tested. No measured case had a halogen, a precursor or a large ligand, or was on Mo or a compound."], "this_network": {"fragments": 90, "steps": {"with a saddle": 129, "with an estimated top": 1}, "layers": 17}, "how_steps_are_given": "Each functional's list is the reaction energy and the barrier (electronic, in eV), and log10 of the rate constant per second at 200, 300 and 400 °C. All are for the bare face, and count from reactants that lie apart, so crowding changes them. A rate is the constant times each reactant's coverage, and a landing's is for one site at its dose's pressure. The bonds and the prefactor are rev-vdW-DF2's, and the prefactor goes with the electronic barrier at 300 °C. The lists of fastest steps rank only scissions, chosen transfers and desorption, and not additions or most other reverse steps, which may be faster.", "cycle": {"simulation": "rev-vdW-DF2's at 400 °C", "outcome": "self-limited growth", "its last cycle's balance for each Rh atom, to two figures, without traces but with side reactions, which an endless supply of gas can make huge": "Rh(EtCp)(CO)2(g) + 420 N2H4(g) → Rh(s) + 0.39 cyclo[C(CHCH3)CHCHCHCH](g) + 97 NHNH(g) + 4.3 HCN(g) + 2 CO(g) + 730 H2(g) + 320 N2(g) + 0.11 NH3(g)", "route": "One closed route along that cycle's net flows, for one unit of Rh. Others run beside it, so its net reaction needn't be the balance. On balance this route takes up no N2H4.", "net": {"reaction": "Rh(EtCp)(CO)2(g) → Rh(s) + cyclo[C(CHCH3)CHCHCHCH](g) + 2 CO(g) + 1/2 H2(g)", "electronic energy, and free energy at 200, 300 and 400 °C with each gas at 1 bar, in eV": {"rev-vdW-DF2": [2.54, 0.55, 0.19, -0.17], "r²SCAN+rVV10": [2.8, 0.8, 0.44, 0.08], "optB88-vdW": [2.43, 0.44, 0.07, -0.28], "RPBE": [2.4, 0.4, 0.04, -0.32]}, "agreement": "The functionals agree on the sign at 300 °C, where they differ by up to 0.40 eV, or 216% of its mean size.", "by_other_methods": {"about": "Enthalpy at 298 K, partly from measurement. The gases and the solid's free atoms are in each method, in Gaussians, with rev-vdW-DF2's vibrations. The atoms condense by their elements' measured enthalpies of sublimation (CRC Handbook, 2000), and a compound forms from its elements in rev-vdW-DF2. It has no spin–orbit coupling, whose lowering of a heavy atom would put deposition further downhill. No rate or simulation uses it. Against the tabulated enthalpies of 12 reductions of gaseous halides and oxides by H₂, the mean absolute error was 0.46 eV (20% of the mean size) in ωB97M-V, 0.55 (23%) in ωB97M(2) and 0.35 (15%) in CCSD(T). So ωB97M-V missed our pass mark (0.5 eV and 15%). On the 26 reactions by which the slabs' methods were checked, the mean absolute error was 0.72 eV (21% of the mean size) in ωB97M-V, 0.85 (25%) in ωB97M(2) and 0.32 (9.4%) in CCSD(T). On the 3 that burn ligands, the mean absolute error was 1.68 eV (2.7% of the mean size) in ωB97M-V, 1.68 (2.7%) in ωB97M(2) and 0.32 (2.1%) in CCSD(T) (on the 1 that gave a value). No scored case had Rh or Ir.", "enthalpy_at_25_°C_eV": {"CCSD(T)": 1.85, "ωB97M-V": 1.44, "ωB97M(2)": 2.21}}}, "doses": [{"dose": "Rh(EtCp)(CO)2", "sum": "Rh(EtCp)(CO)2(g) → Rh(s) + cyclo[C(CHCH3)CHCHCHCH](g) + 2 CO(g) + 1/2 H2(g)", "steps": [{"step": "Rh(EtCp)(CO)2(g) → Rh(EtCp)(CO)2*", "rev-vdW-DF2": [-3.37, 0.0, 3.7, 3.7, 3.6], "r²SCAN+rVV10": [-3.89, 0.0, 3.7, 3.7, 3.6], "optB88-vdW": [-3.41, 0.0, 3.7, 3.7, 3.6], "RPBE": [-1.35, 0.0, 3.7, 3.7, 3.6]}, {"step": "Rh(EtCp)(CO)2* → Rh(EtCp)(CO)* + CO*", "rev-vdW-DF2": [-0.55, 0.04, 12.6, 12.6, 12.7], "r²SCAN+rVV10": [-0.57, 0.02, 12.8, 12.8, 12.8], "optB88-vdW": [-0.49, 0.04, 12.6, 12.6, 12.7], "RPBE": [-0.53, 0.1, 11.9, 12.1, 12.2], "bonds_at_the_saddle": "Rh–C 2.46 Å", "log10_prefactor": 13.0}, {"step": "Rh(EtCp)(CO)* → Rh(EtCp)* + CO*", "rev-vdW-DF2": [-0.06, 0.11, 11.5, 11.7, 11.9], "r²SCAN+rVV10": [-0.08, 0.08, 11.8, 12.0, 12.1], "optB88-vdW": [-0.01, 0.1, 11.6, 11.8, 12.0], "RPBE": [-0.15, 0.06, 12.0, 12.1, 12.2], "bonds_at_the_saddle": "Rh–C 2.71 Å", "log10_prefactor": 12.7}, {"step": "Rh(EtCp)* → Rh(cyclo[C(CHCH3)CHCHCHCH])* + H*", "rev-vdW-DF2": [-0.28, 0.82, 5.4, 6.6, 7.5], "r²SCAN+rVV10": [-0.47, 0.79, 5.7, 6.9, 7.7], "optB88-vdW": [-0.08, 0.92, 4.3, 5.7, 6.8], "RPBE": [0.58, 1.18, 1.5, 3.4, 4.8], "bonds_at_the_saddle": "C–H 1.57 Å", "log10_prefactor": 13.8}, {"step": "Rh(cyclo[C(CHCH3)CHCHCHCH])* → Rh* + cyclo[C(CHCH3)CHCHCHCH]*", "rev-vdW-DF2": [-0.01, 0.33, 9.3, 9.9, 10.3], "r²SCAN+rVV10": [0.01, 0.34, 9.1, 9.8, 10.2], "optB88-vdW": [-0.06, 0.29, 9.7, 10.2, 10.6], "RPBE": [0.03, 0.44, 8.1, 8.9, 9.4], "bonds_at_the_saddle": "Rh–C 2.57 Å", "log10_prefactor": 12.7}, {"step": "cyclo[C(CHCH3)CHCHCHCH]* → cyclo[C(CHCH3)CHCHCHCH](g)", "rev-vdW-DF2": [3.64, 3.64, -19.2, -12.5, -7.9], "r²SCAN+rVV10": [4.16, 4.16, -24.9, -17.2, -11.8], "optB88-vdW": [3.5, 3.5, -17.7, -11.3, -6.8], "RPBE": [1.64, 1.64, 2.0, 5.0, 7.1], "log10_prefactor": 19.4}, {"step": "CO* → CO(g)", "times": "2", "rev-vdW-DF2": [2.1, 2.1, -5.7, -1.9, 0.7], "r²SCAN+rVV10": [2.3, 2.3, -7.8, -3.7, -0.8], "optB88-vdW": [2.0, 2.0, -4.6, -1.0, 1.5], "RPBE": [1.58, 1.58, -0.2, 2.7, 4.6], "log10_prefactor": 16.6}, {"step": "2 H* → H2*, with no saddle by assumption", "times": "1/2", "note": "Many starts of H2* fell apart as they relaxed on the learned potential PET-MAD, so the simulation lets it split and rejoin with no saddle, beside any path that has one. DFT didn't test that.", "reaction_energy_eV": {"rev-vdW-DF2": 0.57, "r²SCAN+rVV10": 0.62, "optB88-vdW": 0.53, "RPBE": 0.53}}, {"step": "H2* → H2(g)", "times": "1/2", "rev-vdW-DF2": [0.47, 0.47, 9.4, 10.2, 10.7], "r²SCAN+rVV10": [0.65, 0.65, 7.4, 8.6, 9.3], "optB88-vdW": [0.39, 0.39, 10.3, 10.9, 11.3], "RPBE": [0.22, 0.22, 12.0, 12.3, 12.6], "log10_prefactor": 14.3}, {"step": "Rh* → Rh(s)", "reaction_energy_eV": {"rev-vdW-DF2": -1.55, "r²SCAN+rVV10": -1.62, "optB88-vdW": -1.47, "RPBE": -1.36}}]}]}, "competing_reactions": {"fastest_steps_of_each_reactant_and_ligand": {"Rh(EtCp)(CO)2*": [{"step": "Rh(EtCp)(CO)2* → Rh(EtCp)(CO)* + CO*", "values": "as above"}, {"step": "Rh(EtCp)(CO)2* → Rh(CO)2* + (EtCp)*", "note": "Its top is the highest of several saddles.", "rev-vdW-DF2": [-0.74, 0.33, 10.4, 10.8, 11.1], "r²SCAN+rVV10": [-0.96, 0.23, 11.5, 11.7, 11.9], "optB88-vdW": [-0.57, 0.37, 10.0, 10.5, 10.9], "RPBE": [-0.05, 0.88, 4.6, 6.0, 7.0], "bonds_at_the_saddle": "Rh–C 2.94 Å", "log10_prefactor": 13.7}, {"step": "Rh(EtCp)(CO)2* → Rh(cyclo[C(CHCH3)CHCHCHCH])(CO)2* + H*", "rev-vdW-DF2": [-0.81, 0.53, 8.9, 9.6, 10.1], "r²SCAN+rVV10": [-1.08, 0.5, 9.3, 9.9, 10.4], "optB88-vdW": [-0.56, 0.62, 8.0, 8.9, 9.5], "RPBE": [0.07, 0.83, 5.7, 7.0, 7.9], "bonds_at_the_saddle": "C–H 1.57 Å", "log10_prefactor": 14.3}, {"step": "Rh(EtCp)(CO)2* → Rh(EtCp)(CO)2(g)", "rev-vdW-DF2": [3.37, 3.37, -16.7, -10.5, -6.2], "r²SCAN+rVV10": [3.89, 3.89, -22.2, -15.1, -10.1], "optB88-vdW": [3.41, 3.41, -17.1, -10.9, -6.5], "RPBE": [1.35, 1.35, 4.8, 7.2, 8.9], "log10_prefactor": 19.1}], "N2H4*": [{"step": "N2H4* → 2 NH2*", "rev-vdW-DF2": [-1.3, 0.39, 9.8, 10.4, 10.8], "r²SCAN+rVV10": [-1.44, 0.49, 8.8, 9.5, 10.1], "optB88-vdW": [-1.33, 0.33, 10.4, 10.9, 11.2], "RPBE": [-1.26, 0.33, 10.4, 10.9, 11.2], "bonds_at_the_saddle": "N–N 2.05 Å", "log10_prefactor": 13.8}, {"step": "N2H4* → NH2NH* + H*", "rev-vdW-DF2": [-0.4, 0.83, 5.9, 7.1, 8.0], "r²SCAN+rVV10": [-0.5, 0.88, 5.4, 6.7, 7.6], "optB88-vdW": [-0.35, 0.86, 5.7, 6.9, 7.8], "RPBE": [-0.28, 0.88, 5.5, 6.7, 7.6], "bonds_at_the_saddle": "N–H 1.57 Å", "log10_prefactor": 14.4}, {"step": "N2H4* → N2H4(g)", "rev-vdW-DF2": [1.56, 1.56, 1.1, 3.8, 5.7], "r²SCAN+rVV10": [1.76, 1.76, -1.0, 2.1, 4.2], "optB88-vdW": [1.52, 1.52, 1.6, 4.2, 6.0], "RPBE": [0.6, 0.6, 11.4, 12.3, 12.9], "log10_prefactor": 17.6}], "(EtCp)*": [{"step": "(EtCp)* → cyclo[C(CHCH3)CHCHCHCH]* + H*", "rev-vdW-DF2": [-0.46, 0.34, 10.3, 10.8, 11.2], "r²SCAN+rVV10": [-0.56, 0.31, 10.7, 11.1, 11.4], "optB88-vdW": [-0.39, 0.43, 9.4, 10.1, 10.5], "RPBE": [-0.27, 0.48, 8.9, 9.7, 10.2], "bonds_at_the_saddle": "C–H 1.42 Å", "log10_prefactor": 13.8}], "CO*": [{"step": "CO* → CO(g)", "values": "as above"}, {"step": "CO* → C* + O*", "rev-vdW-DF2": [0.96, 2.8, -16.9, -11.8, -8.2], "r²SCAN+rVV10": [0.79, 2.83, -17.2, -12.1, -8.4], "optB88-vdW": [1.0, 2.84, -17.4, -12.2, -8.5], "RPBE": [1.24, 3.04, -19.5, -13.9, -10.0], "bonds_at_the_saddle": "C–O 1.86 Å", "log10_prefactor": 12.8}]}, "the_precursor_alone": {"about": "One dose and purge of the precursor on the clean face at 400 °C, in rev-vdW-DF2's simulation.", "gases_given_off_less_taken_up_per_nm2": {"H2(g)": 9.5, "CO(g)": 9.3, "Rh(EtCp)(CO)2(g)": -4.7, "cyclo[C(CHCH3)CHCHCHCH](g)": 1.8}, "left_on_each_nm2": {"CCHCHC(C)CHC*": 2.9}, "one_of_its_routes": "Rh(EtCp)(CO)2(g) → Rh(s) + cyclo[C(CHCH3)CHCHCHCH](g) + 2 CO(g) + 1/2 H2(g)", "steps": [{"step": "Rh(EtCp)(CO)2(g) → Rh(EtCp)(CO)2*", "values": "as above"}, {"step": "Rh(EtCp)(CO)2* → Rh(EtCp)(CO)* + CO*", "values": "as above"}, {"step": "Rh(EtCp)(CO)* → Rh(EtCp)* + CO*", "values": "as above"}, {"step": "Rh(EtCp)* → Rh(cyclo[C(CHCH3)CHCHCHCH])* + H*", "values": "as above"}, {"step": "Rh(cyclo[C(CHCH3)CHCHCHCH])* → Rh* + cyclo[C(CHCH3)CHCHCHCH]*", "values": "as above"}, {"step": "cyclo[C(CHCH3)CHCHCHCH]* → cyclo[C(CHCH3)CHCHCHCH](g)", "values": "as above"}, {"step": "CO* → CO(g)", "times": "2", "values": "as above"}, {"step": "2 H* → H2*, with no saddle by assumption", "times": "1/2", "values": "as above"}, {"step": "H2* → H2(g)", "times": "1/2", "values": "as above"}, {"step": "Rh* → Rh(s)", "values": "as above"}]}, "by_thermodynamics": {"about": "Each reactant's most favourable overall reaction by itself or with the film, whatever its rate, among the calculated solids and this network's gases, by rev-vdW-DF2's free energy at 300 °C.", "Rh(EtCp)(CO)2": {"reaction": "Rh(EtCp)(CO)2(g) → Rh(s) + 23/4 C(s) + CO2(g) + 9/4 CH4(g)", "electronic energy, and free energy at 200, 300 and 400 °C with each gas at 1 bar, in eV": {"rev-vdW-DF2": [-3.59, -4.76, -4.98, -5.18], "r²SCAN+rVV10": [-3.7, -4.86, -5.08, -5.29], "optB88-vdW": [-3.64, -4.8, -5.02, -5.23], "RPBE": [-2.69, -3.86, -4.08, -4.28]}, "agreement": "The functionals agree on the sign at 300 °C, where they differ by up to 1.00 eV, or 21% of its mean size."}, "N2H4": {"reaction": "N2H4(g) → 2 H2(g) + N2(g)", "electronic energy, and free energy at 200, 300 and 400 °C with each gas at 1 bar, in eV": {"rev-vdW-DF2": [-0.21, -1.88, -2.13, -2.38], "r²SCAN+rVV10": [-0.06, -1.73, -1.98, -2.23], "optB88-vdW": [-0.34, -2.0, -2.25, -2.51], "RPBE": [-0.4, -2.07, -2.32, -2.57]}, "agreement": "The functionals agree on the sign at 300 °C, where they differ by up to 0.34 eV, or 16% of its mean size."}}, "decomposition_in_the_gas": {"method": "Single points in Gaussian bases in our DFT code, on PBE0-D3(BJ) structures, for the single steps that a search with the learned potential OrbMol-v2 found likeliest. Saddles have transition-state theory's rates, and bonds that break without one a ceiling, from rejoining at every collision. The rates are for 10 Pa of the vapour in 100 Pa of N2, and are forward ones alone, so less is lost where the products rejoin. Surfaces, chains and routes of several steps aren't counted, and can be far faster. Against 5 measured rates of silanes' and aluminium alkyls' eliminations at high pressure, the rates were off by a mean factor of 18.1 in ωB97M-V, 19.8 in PBE0-D3(BJ) and 86.0 in r²SCAN-D4. As free-energy barriers, in ωB97M-V, 8 differences between them of over 0.2 eV (0.68 on average) were 29% off, and 100% had the right sign. So ωB97M-V missed our pass mark (tenfold, with differences under 50% off and 85% right in sign). No transition metal's rate was checked, nor the slowing at low pressure. These rates aren't in the simulation.", "Rh(EtCp)(CO)2": {"fastest_at_400_°C": "Rh(EtCp)(CO)2 → Rh(EtCp)(CO) + CO", "log10 of a ceiling on the calculated channels' forward rate per second at 200, 300 and 400 °C": {"ωB97M-V": [-4.7, -0.7, 2.1], "PBE0-D3(BJ)": [-7.9, -3.3, -0.1], "r²SCAN-D4": [-9.3, -4.5, -1.1], "ωB97M(2)": [-7.3, -2.9, 0.3], "CCSD(T)": [-6.4, -2.1, 0.9]}}, "N2H4": {"fastest_at_400_°C": "N2H4 → 2 NH2", "doubts": ["The total lacks N2H4 → NHNH + H2, which has no rate but may be faster."], "log10 of a ceiling on the calculated channels' forward rate per second at 200, 300 and 400 °C": {"ωB97M-V": [-16.7, -11.6, -8.0], "PBE0-D3(BJ)": [-16.1, -11.1, -7.6], "r²SCAN-D4": [-13.5, -9.0, -5.9], "ωB97M(2)": [-16.8, -11.7, -8.1], "CCSD(T)": [-15.6, -10.7, -7.3]}}}}, "simulated_growth": {"about": "Simulated every 25 °C. Growth is the metal's atoms a nm² in the last cycle, and counts from 0.15. It's unlimited, as in chemical vapour deposition, if it's over 30 or if a dose of the precursor by itself still deposits over a quarter as much after 200 to 1,900 s of it, on the shared steps, which lack any traps or routes that this cycle's add. That deposit may then still be changing, by tenfold or more. What one reactant deposits otherwise is named at about that share, and etching is a net loss of the metal. Such rates assume an endless supply of gas. Self-limited growth needn't be saturated, since the cycle may clear the residues that stop a reactant by itself. A window is where growth is self-limited, the metal's share of the deposit is within 9 at.% of the film's, the precursor doesn't go on depositing with its residues, and no foreign solid is named. One is named only if it's favoured at the end of every dose (in unlimited growth, of the precursor's), among the elements and the incomplete set of compounds, nearly all binary, that were calculated. The face also has to hold over one atom a nm² of each of its foreign elements, even if only in whole ligands, so a solid may be favoured within a window too. Of several, the one that gains most for each of its atoms is named, though another may be more stable. Where the cycles swing, and no solid passes that test in all of them, one that passes it in over half of them is named. Wherever growth passed those tests as self-limited, up to five cycles were also run with the precursor's dose 100 times as long, and likewise with that of any co-reactant with Al or Zn. The precursor's part of a deposit is its metal, and that co-reactant's is all the rest. Unless that part was then under 4.5 atoms a nm², or under 7.5 times the usual growth, whole runs followed with the dose 10 and 100 times as long, and one that swings gives its mean. A rise from one length to the next is steep if each usual dose's length adds over 0.15 atoms a nm², and over a quarter of the usual growth. Growth doesn't count as self-limited where that part passes 45 atoms a nm² (80 for the precursor on a metal, with a co-reactant of Si or B, or with one of Al or Zn where the precursor alone deposits under 0.15) with or after a steep rise, even if it then levels off. Where the hundredfold dose gave under 45, but over 13.5 and over 22.5 times the usual growth, a dose 1,000 times as long was run too, which counts only if its own rise is steep. All those runs start from the clean face, which a longer dose can poison sooner, so a rise can be missed. The amounts are given up to 400 °C, and not for the further runs. All four functionals put every checked deposition from a halide, a carbonyl or RuO4 too far uphill, by about half of its enthalpy's mean size, so a lack of growth, or etching, may be false even where they agree.", "doubt": "The precursor's carbon has no sink in the model's main runs, so any that stays shuts the face, and limits the growth by assumption. A lack of deposition by the precursor alone, or a window's upper end, is therefore no sign that it's stable. In the other limit, if its carbon can also become graphite with no barrier, which may be too easy, the precursor alone first goes on depositing at 325 °C in rev-vdW-DF2. Only bare C atoms and chains become graphite, so any other fragments can jam the face, and delay that by over 100 K. Growth counts as self-limited at 125 °C in RPBE, though it's unlimited at a lower temperature. Only thresholds tell the two apart, so it may still rise in step with the dose. Whether rev-vdW-DF2 has a window rests on which adsorbates are assumed to crowd each other.", "rev-vdW-DF2": {"outcomes": {"50 to 300 °C": "no growth of Rh, with solid C favoured", "325 to 375 °C": "self-limited growth, with solid C favoured", "400 to 475 °C": "self-limited growth", "500 to 575 °C": "growth; the deposit rises steeply with a longer dose of Rh(EtCp)(CO)2, to several layers", "600 to 650 °C": "unlimited growth, with solid C favoured"}, "°C": [100, 150, 200, 250, 300, 350, 400], "Rh in a cycle": [0, 0, 0, 0.0086, 0.5, 4.7], "Rh from the precursor alone, with no sink for its carbon": [0, 0, 0, 0.0074, 0.013, 0.021, 0.024], "Rh from the precursor alone, if its residues can form solids, and its carbon graphite, with no barrier": [0, 0, 0, 12, 17], "C left in broken ligands by its first dose": [15, 20, 20, 20, 20, 20, 20], "at_300_°C_where_the_cycles_give_no_growth": {"left_on_each_nm2": {"N*": 6.9, "CCHCHC(C)CHC*": 2.8, "CCHCHC*": 0.25}, "most_limiting_step": "Rh(EtCp)(CO)2* → Rh(cyclo[C(CHCH3)CHCHCHCH])(CO)2* + H*, in the dose and purge of Rh(EtCp)(CO)2. Its barrier on the bare face is 0.53 eV. Made ten times faster both ways, it raises the growth a few cycles later from 0.061 to 0.26, the most of 30 tried that pile up no residue. Over the last 20 of 200 more cycles the mean growth is 0.086 with that haste, and 0.049 without."}}, "r²SCAN+rVV10": {"outcomes": {"50 to 375 °C": "no growth of Rh, with solid C favoured", "400 °C": "self-limited growth, with solid C favoured", "425 to 550 °C": "self-limited growth", "575 to 600 °C": "growth; the deposit rises steeply with a longer dose of Rh(EtCp)(CO)2, to several layers", "625 to 650 °C": "unlimited growth, with solid C favoured"}, "°C": [100, 150, 200, 250, 300, 350, 400], "Rh in a cycle": [0, 0, 0, 0, 0.006, 0.037], "Rh from the precursor alone, with no sink for its carbon": [0.0077, 0, 0, 0, 0, 0, 0], "Rh from the precursor alone, if its residues can form solids, and its carbon graphite, with no barrier": [0.0077, 0, 0, 0, 0.022, 0.068, 7.9], "where_the_layer_swings_from_cycle_to_cycle_so_that_the_last_ones'_mean_is_given": "425 °C", "C left in broken ligands by its first dose": [14, 19, 21, 21, 21, 21, 21], "at_375_°C_where_the_cycles_give_no_growth": {"left_on_each_nm2": {"N*": 6.5, "CCHCHC(C)CHC*": 1.8, "CCHCHC*": 1.8}, "most_limiting_step": "C* + N* → CN*, in the dose and purge of N2H4. Its barrier on the bare face is 2.05 eV. Made ten times faster both ways, it raises the growth a few cycles later from 0.076 to 3.1, the most of 28 tried that pile up no residue. Over the last 20 of 200 more cycles the mean growth is 3.1 with that haste, and 0.074 without."}}, "optB88-vdW": {"outcomes": {"50 to 250 °C": "no growth of Rh, with solid C favoured", "275 to 375 °C": "self-limited growth, with solid C favoured", "400 to 450 °C": "self-limited growth", "475 °C": "growth; the deposit rises steeply with a longer dose of Rh(EtCp)(CO)2, to several layers", "500 to 650 °C": "unlimited growth, with solid C favoured"}, "°C": [100, 150, 200, 250, 300, 350, 400], "Rh in a cycle": [0.0068, 0.011, 0.038, 0.11, 0.52, 5.0, 18], "Rh from the precursor alone, with no sink for its carbon": [0.011, 0.011, 0.029, 0.028, 0.033, 0.053, 0.37], "Rh from the precursor alone, if its residues can form solids, and its carbon graphite, with no barrier": [0.011, 0.011, 0.27, 0.61, 110, 130], "atoms a nm² in a cycle with longer doses of Rh(EtCp)(CO)2": {"275 °C, where a longer dose's amounts are still changing": {"times as long": [1, 10, 100], "Rh": [0.2, 0.42, 1.0]}, "300 °C, where a longer dose's amounts are still changing": {"times as long": [1, 10, 100], "Rh": [0.52, 1.1, 2.7]}, "325 °C": {"times as long": [1, 10, 100], "Rh": [1.5, 3.3, 9.5]}}, "still_changing_in_the_last_cycle": "225 to 300 °C", "earlier_cycles_that_did_grow_where_the_last_doesn't,_if_ten_or_more": {"225 °C": 31, "250 °C": 60}, "C left in broken ligands by its first dose": [15, 20, 20, 20, 20, 20, 20], "at_250_°C_where_the_cycles_give_no_growth": {"left_on_each_nm2": {"N*": 7.8, "CCHCHC(C)CHC*": 2.9}, "most_limiting_step": "Rh(EtCp)(CO)2* → Rh(EtCp)(CO)* + CO*, in the dose and purge of Rh(EtCp)(CO)2. Its barrier on the bare face is 0.04 eV. Made ten times faster both ways, it raises the growth a few cycles later from 0.11 to 0.39, the most of 27 tried that pile up no residue. Over the last 20 of 200 more cycles the mean growth is 0.16 with that haste, and 0.062 without."}}, "RPBE": {"outcomes": {"50 °C": "no growth of Rh, with solid C favoured", "75 to 100 °C": "unlimited growth, with solid C favoured", "125 °C": "self-limited growth, with solid C favoured", "150 to 650 °C": "unlimited growth, with solid C favoured"}, "°C": [100, 150, 200, 250, 300, 350, 400], "Rh in a cycle": [2.5, 0.61, 14, 300, 1200, 1400, 1200], "Rh from the precursor alone, with no sink for its carbon": [1.1, 0.35, 7.7, 10, 9.5, 28, 70], "Rh from the precursor alone, if its residues can form solids, and its carbon graphite, with no barrier": [1.1, 0.47, 120, 1800, 3800, 13000], "atoms a nm² in a cycle with longer doses of Rh(EtCp)(CO)2": {"125 °C, where a longer dose's amounts are still changing": {"times as long": [1, 10, 100], "Rh": [4.7, 0.56, 3.6]}}, "still_changing_in_the_last_cycle": "100 to 150 and 200 to 225 °C", "C left in broken ligands by its first dose": [0.42, 4.9, 16, 16, 16, 17, 15], "at_50_°C_where_the_cycles_give_no_growth": {"left_on_each_nm2": {"CO*": 6.0, "N*": 4.2, "NH*": 1.8, "cyclo[C(CHC)CHCHCHCH]*": 0.55}, "most_limiting_step": "CO* → CO(g), in the dose and purge of Rh(EtCp)(CO)2. Its barrier on the bare face is 1.58 eV. Made ten times faster both ways, it raises the growth a few cycles later from 0.032 to 0.18, the most of 8 tried that pile up no residue. Over the last 20 of 200 more cycles the mean growth is 0.14 with that haste, and 0.032 without."}}, "rev-vdW-DF2, if every adsorbate crowds every other": {"50 to 300 °C": "no growth of Rh, with solid C favoured", "325 to 450 °C": "self-limited growth, with solid C favoured", "475 to 650 °C": "unlimited growth, with solid C favoured"}}, "one_simulated_cycle": {"about": "Cycle 3 of rev-vdW-DF2's simulation at 400 °C, on each nm². Only the largest amounts are given.", "doses": [{"dose": "Rh(EtCp)(CO)2", "gases_given_off_less_taken_up": {"H2(g)": 9.6, "CO(g)": 9.4, "Rh(EtCp)(CO)2(g)": -4.7, "cyclo[C(CHCH3)CHCHCHCH](g)": 1.8, "N2(g)": 0.15, "HCN(g)": 0.044}, "left_after_its_purge": {"N*": 4.5, "CCHCHC(C)CHC*": 2.8}}, {"dose": "N2H4", "gases_given_off_less_taken_up": {"H2(g)": 3400, "N2H4(g)": -2000, "N2(g)": 1500, "NHNH(g)": 460, "HCN(g)": 20, "NH3(g)": 0.5, "C2H2(g)": 0.0079}, "left_after_its_purge": {"N*": 4.9}}]}, "simulated_window_up_to_400_°C": {"rev-vdW-DF2": "400 °C", "r²SCAN+rVV10": "none", "optB88-vdW": "400 °C", "RPBE": "none", "agreement": "The functionals disagree on whether there is one.", "rev-vdW-DF2, if every adsorbate crowds every other": "none", "what the precursor's own deposition leaves of each window if its carbon can also become graphite with no barrier": {"rev-vdW-DF2": "none", "optB88-vdW": "none"}, "caveat": "Within rev-vdW-DF2's window, a long dose of the precursor by itself favours solid C. It might go on decomposing on that solid, which the model can't show, so a real window may end far lower.", "solids_within_a_cycle": "At 400 °C rev-vdW-DF2 favours solid C after Rh(EtCp)(CO)2, by 0.95 eV an atom. The model keeps such atoms on top, for another dose to remove, so a real film may be less pure, or that solid.", "self-limited growth, without the window's other conditions": {"rev-vdW-DF2": "325 to 400 °C", "r²SCAN+rVV10": "400 °C", "optB88-vdW": "275 to 400 °C", "RPBE": "125 °C"}}}